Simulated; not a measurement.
{"formula": "CsPrS2", "space_group": "R-3m", "property": "point defect", "of": {"defect": "Mg on Pr's site"}, "method": {"name": "HSE06 supercell at one k-point, with the atoms held where r²SCAN+rVV10 left them after a search in PBEsol, and corrected for its size", "program": "VASP 6.6.1, with our DFT code for the band gap and the permittivities, and pydefect 0.10.1 for the correction"}, "notes": ["Charges from +3 to −1 were calculated, in a supercell of 48 atoms whose images lie 12.0 Å apart. There, at one mean-value k-point, away from Γ, VASP relaxed 20 defect structures with PBEsol, and then, with r²SCAN+rVV10, the best at each charge that the defect held. A relaxation stops, often at its first step in the second functional, once it is predicted to gain under 4 meV more in the first or 8 meV in the second, and that gain is counted. One that runs out of steps may have up to 50 meV left. The size correction (after Kumagai and Oba) uses a static permittivity of 8.7 to 14.5 by axis.", "This Mg has no valence electron left to give once the defect's charge is −1, so at +1 and +3 the further holes are on the host's atoms. Only the nearest neighbours are listed, so longer bonds may be left out.", "The remaining notes are on the crystal's structure and ground state.", "Pr is calculated as trivalent, with its 4f electrons held in the core, so their moment and levels are left out. Its PAW file is pslibrary's, regenerated with an added f projector that was set by agreement with VASP.", "The gap in r²SCAN+rVV10 is usually too narrow, but the 4f levels that are left out, above all Pr's and Tb's, can really lie inside a wide gap, and make the real one narrower still."], "caution": "Some of these results are doubtful; see the notes after them.", "values": {"host_band_gap_eV": 3.01, "stable_charges": [3, 1, -1], "transition_levels": [{"charges": "+3/+1", "above_valence_band_eV": 0.74, "below_conduction_band_eV": 2.26}, {"charges": "+1/-1", "above_valence_band_eV": 0.98, "below_conduction_band_eV": 2.02}]}, "structure": {"cell": {"a": 4.242, "c": 24.194}, "sites": [["Cs", "3a", 0, 0, 0], ["Pr", "3b", 0, 0, 0.5], ["S", "6c", 0, 0, 0.23]], "relaxed_in": "r²SCAN+rVV10", "starting_structure": "a calculated one from the Materials Project"}, "ground_state": {"method": "r²SCAN+rVV10", "program": "our DFT code", "energy_above_hull_meV_per_atom": 0, "magnetic_order_without_4f_moments": "none"}, "notes_on_the_results": {"notes": ["VASP then ran HSE06 on six of the defect's structures and on the perfect cell, with the atoms held. Those are the states that were stable in r²SCAN or might become so, and the hybrid hasn't tested any other charge. The valence-band top is the perfect cell's highest level, moved by r²SCAN's step from its k-point to the true top, and the gap of 3.0 eV is HSE06's by our DFT code. The 4f electrons of Pr are held in the core, so any band edge, level or trapping that they would bring is left out.", "As the Fermi level rises through the gap, the defect's charge goes from +3 to +1, then −1. (+3/+1) lies 0.74 eV above the valence-band top and 2.26 eV below the conduction-band bottom. It takes more than one electron at once (negative U), and there the charge +2 lies 0.27 eV higher. (+1/−1) lies 0.98 eV above the valence-band top and 2.02 eV below the conduction-band bottom. It takes more than one electron at once (negative U), and there the charge 0 lies 0.46 eV higher.", "Counting from the valence-band top, the study from r²SCAN+rVV10's energies, in the same gap, has (+3/+1) at 0.62 eV; (+1/−1) at 0.83 eV.", "At a charge of −1, it has 6 S at 2.78 to 2.84 Å, where Pr had 6 S at 2.89 Å. At a charge of +1, it has 6 S at 2.51 to 2.94 Å, where Pr had 6 S at 2.89 Å, and lies 0.5 Å off the site, and 2 S atoms have moved 0.9 Å towards the defect's site, and two S have formed a bond of 2.14 Å. At a charge of +3, it has 4 S at 2.41 to 2.49 Å, where Pr had 6 S at 2.89 Å (of which 2 S are now 3.43 to 3.48 Å away), and lies 1.1 Å off the site, and one S atom has moved 2.2 Å towards the defect's site, and two S have formed a bond of 2.09 Å.", "HSE06 often makes so wide a gap too narrow, by a few tenths of an eV or, in the widest, by over 2 eV, so levels may lie further from one edge or both than is given, and one just inside the true gap may be missed.", "Another form of this crystal is 3 meV per atom lower, so this one may be unstable to a distortion that this supercell can't hold."], "on_the_method": {"known_error": "Only two deep acceptors' levels were checked, which were 0.06 and 0.13 eV deeper than measured."}}, "run_times": {"this_property": ["Our DFT code, r²SCAN single point, 2 runs (4 atoms): 6 s (81 k-points) and 9 s (392 k-points) on 4 vCPUs (Intel Xeon).", "Our DFT code, r²SCAN single point with band energies, 3 runs (4 atoms): from 6 s (81 k-points, bands at 50 k-points) to 6 s (196 k-points, bands at 4 k-points) on 4 vCPUs (Intel Xeon), summing to 18 s.", "Our DFT code, HSE06 single point with band energies (4 atoms, 81 k-points, bands at 1 k-point): 16 s on 16 vCPUs (Intel Xeon).", "Our DFT code, r²SCAN DFPT Γ-point phonons, permittivity and Born charges with their ground state (4 atoms, 196 k-points, 256-point k-mesh for the field's response in a reduced basis, 672-point k-mesh for the sum of the electric susceptibility): 1.8 min on 16 vCPUs (Intel Xeon).", "pydefect, finite-size charge corrections, 29 runs: 2 to 4 s each on 4 vCPUs, summing to 71 s.", "Its runs, timed or not, include those on the perfect crystal, and the semilocal search for the defect's structures."]}}